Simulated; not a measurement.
{"title": "H₂O breaking the Ge–Ge chain bond of (*Ge)(*GeF)₂GeF, on Ge(110), with one F on each top Ge atom", "sort": "cleavage of a chain bond", "process": "chemical etching, by neutral molecules or atoms in a vacuum, with no ions, light or solvent", "equation": "(*Ge)(*GeF)₂GeF + H₂O(g) → (*Ge)(*GeF)GeF(OH) + *GeHF", "notation": "A star marks an atom that is bound to the rest of the solid, a dot a dangling bond, and (g) one molecule or atom in the gas.", "surface": "Ge(110), with one F on each top Ge atom. It was made from the H-ended face, with F in place of each H.", "molecules": ["H₂O, water"], "series": [{"series": "A molecule breaks one of a surface atom's bonds (the proton's relay: none; the surface: Ge(110), with one F on each top Ge atom; the site: 1; the bond: to *GeF (a chain bond); the atom's end groups: F; the atom's bonds to the solid: 3)", "what_changes": "the etchant", "here": "H₂O"}, {"series": "A molecule breaks one of a surface atom's bonds (the etchant: H₂O; the proton's relay: none; the atom's end groups: F; the atom's bonds to the solid: 3; the kind of bond: one to the solid)", "what_changes": "the surface and its site, and where an atom has unlike bonds the one that breaks", "here": "Ge(110), with one F on each top Ge atom; site 1; (*Ge)(*GeF)₂GeF; bond to *GeF (a chain bond)"}, {"series": "A molecule breaks one of a surface atom's bonds (the etchant: H₂O; the proton's relay: none; the surface: Ge(110), with one F on each top Ge atom; the site: 1; the atom's end groups at first: F; the kind of bond: one to the solid; the earlier steps' gas: F₂)", "what_changes": "the number of earlier steps on that atom", "here": "0, (*Ge)(*GeF)₂GeF, bond to *GeF (a chain bond)"}], "method": {"slab": "The slab was cut from the bulk crystal, with 5 atomic layers and an H-capped back. The lowest layer and its H are held. For this record DFT relaxed all but the 24 held atoms of the slab's 84 (Ge₆₀H₁₂F₁₂), in a periodic cell of 12.00 by 11.31 Å at 90° (1.36 nm²) that is 25 Å high. The cell's sides and the held atoms' places were set beforehand, with our DFT code, another plane-wave PAW code.", "dft": "Plane-wave PAW DFT in VASP 6.6.1, with a cutoff of 500 eV, a 2×2 mesh of k-points shifted from Γ by 0.5 and 0.5 of a step, Gaussian smearing of 0.01 eV and a dipole correction. Each gas is one molecule in a box, at the same cutoff. The PAW datasets are VASP's F_GW_new, Ge_GW, Ge_d, H_GW and O_GW_new, whose projectors are applied in real space on slabs. Of an element's two, the one with the d shell as valence is for its atoms in the bonds that the search named, those that leave, those bound to N, O or F before the step, and a gas's. Structures were converged on r²SCAN+rVV10's own forces, to 0.045 eV/Å unless a doubt says otherwise, by our optimiser, in which a learned potential only chooses the next point. A few later relaxations took BFGS steps instead. Each energy is then a single point from a fresh start, with its total moment held at a whole number. Where a closed shell on a slab had orbitals that polarise easily, or a narrow gap, a start with opposed moments was tried too, and a triplet if that won, if the gap was narrow or, in r²SCAN+rVV10, if one atom had filled and empty levels close together. A molecule with a small gap was tried at other total moments. Other methods began from r²SCAN+rVV10's moments, and on a slab kept an open shell's total. The lowest state is given, and that search can miss a lower one. The values in HSE06-D3(BJ), rev-vdW-DF2 and RPBE are such single points on r²SCAN+rVV10's structures, and not those methods' own minima or saddles. RPBE has no dispersion term, so can put a state that dispersion binds, as it does a large adsorbed molecule, far too high. Short launches in RPBE start each run, seed its spins, and print the charges of r²SCAN+rVV10's orbitals, which they then hold still. Their energies and forces, of which VASP can warn, aren't used. HSE06's exact exchange is on VASP's coarser grid (PRECFOCK = Fast), which by an estimate puts about 1% of such cases off by 0.02 to 0.05 eV, or over 10% of a small value.", "search": "Paths were searched with the potential PET-MAD (PET-MAD-S 1.6, learned from r²SCAN without spin), with D3(BJ) added. From 2 choices of reacting atoms it relaxed 115 poses with the bonds half made, tried to climb from 8 of them to saddles, and drove the bonds from 26 other starts, and found 5 paths, repeats included. 2 of the lowest paths were then tried in DFT. The record gives one that runs downhill from the gas if there is one, and otherwise the lowest, preferring those without side reactions. Each saddle has a negative curvature in DFT, and was followed down on both sides. A lower path, or another reaction altogether, may exist. Any barrier between the gas and the path's start wasn't searched for in DFT. Beside those counts, a second search from 25 new starts, with another learned potential, offered DFT no further path. The lowest product was also sought by a second search, from new starts.", "clusters": "A value “on a cluster” is the slab's in HSE06-D3(BJ), plus the named method's less HSE06-D3(BJ)'s on H14F2Ge6O, which is cut from each structure around the reacting atoms, with H on its 12 cut bonds. A gas is its own cluster. Those runs are PySCF's, all-electron and scalar-relativistic (X2C), with density fitting and no counterpoise correction. The functionals are in x2c-TZVPPall with added diffuse functions, and the VV10 and rVV10 terms are evaluated on densities that were converged without them. Whatever the cluster leaves out, such as most of a molecule's binding by dispersion, stays the hybrid's. As a test of the cut, the change from r²SCAN+rVV10 to HSE06-D3(BJ) in the barrier differs by 0.14 eV between cluster and slab, or 9% of that value. In six steps of deposition, ωB97M-V's values on a cluster lay a mean 0.07 eV (6%) from its values on the whole slab in our DFT code, mostly binding more, and 0.19 eV (25%) for one adsorption.", "zero_point_terms": "They are harmonic, from the vibrations of 11 atoms at and around the reacting bonds, with all the others held. DFT's are from central differences of 0.03 Å, which soften the turning of an X–H, so that a free H₂'s or HF's reads up to about 200i cm⁻¹. "}, "known_errors": ["Where 17 saddles from the same search were set against experiments, mostly for small molecules on silicon and metals, r²SCAN+rVV10's energy from the gas was off by 0.38 eV on average (70% of their mean size), and too low in 16. Against seven measured activation energies of eliminations from silanes, halodisilanes and germanes in the gas, r²SCAN+rVV10 with zero-point terms was off by 0.18 eV on average (8%), and missed our mark on the changes between like reactions (0.28 eV off, or about 100% of their mean size). On those molecules ωB97M-V (7%) and CCSD(T) (5%) met our marks. The highest step of one atom's removal didn't predict the measured activation energies of eight whole etches of Si and SiO₂, and missed our mark. Three of those, all by halogens or their atoms, had a stage for which no path to a stable product was found, and the other five were off by 0.8 eV on average (about 80%). These checks, and any counts of repeated searches, are from calculations in our DFT code, another code. The quickest 26 of 28 steps that were searched afresh in both codes had the same sort of outcome, though in one a search found only a part of the path. Their r²SCAN+rVV10 barriers and other energies differed by a mean 0.018 eV (under 2%), and by at most 0.05 eV but for two reaction energies (0.13 and 0.28 eV), whose searches probably found different products. The other 2 weren't compared.", "In a random 44 steps with a whole barrier, a harder search from another seed moved that by a mean 0.04 eV (3%), and lowered no highest saddle by over 0.05 eV, but in two it found only a barrier 0.3 or 0.5 eV (5 or 48%) higher. Of eight with a partial or stray path, it lowered one by 1.05 eV (75% of those barriers' mean). Of 11 with no barrier, it gave a saddle in one. ", "Energies are electronic ones, extrapolated to no smearing, with no zero-point, thermal or entropy terms and no spin–orbit coupling. They hold for this slab and coverage, and the slab's size wasn't varied for this case."], "reacting_bonds": {"mechanism_searched": "The reacting Ge atom gains OH, and the Ge atom from which it parts gains H.", "site_and_mechanism": "directly", "bonds_to_form": ["Ge49–O85", "Ge57–H86"], "bonds_to_break": ["O85–H86", "Ge49–Ge57"]}, "outcome": "Two saddles were found on the path.", "values": [{"quantity": "barrier", "definition": "The energy of saddle 2 less that of the path's start. It's the path's largest rise from a minimum to a later saddle.", "eV": {"r²SCAN+rVV10": 1.65, "HSE06-D3(BJ)": 1.9, "rev-vdW-DF2": 1.63, "RPBE": 2.0, "ωB97M-V on a cluster": 1.91}, "agreement": "The slab's 3 methods with dispersion span 0.27 eV, or 16% of r²SCAN+rVV10's value.", "zero_point_term_to_add_eV": {"r²SCAN+rVV10": -0.16}}, {"quantity": "saddle's energy from the gas", "definition": "The energy of saddle 2 less that of the reactants apart. It's negative where the saddle lies below the gas's level.", "eV": {"r²SCAN+rVV10": 1.03, "HSE06-D3(BJ)": 1.42, "rev-vdW-DF2": 1.08, "RPBE": 1.88, "ωB97M-V on a cluster": 1.41}, "agreement": "The slab's 3 methods with dispersion agree on the sign, and span 0.39 eV, or 38% of r²SCAN+rVV10's value. RPBE, without dispersion, has the same sign as r²SCAN+rVV10.", "zero_point_term_to_add_eV": {"r²SCAN+rVV10": -0.06}}, {"quantity": "reverse barrier", "definition": "The energy of saddle 2 less that of the path's end. It's the largest such rise on the way back from the path's end.", "eV": {"r²SCAN+rVV10": 0.73, "HSE06-D3(BJ)": 0.77, "rev-vdW-DF2": 0.64, "RPBE": 0.61, "ωB97M-V on a cluster": 0.95}, "agreement": "The slab's 3 methods with dispersion span 0.13 eV, or 18% of r²SCAN+rVV10's value.", "zero_point_term_to_add_eV": {"r²SCAN+rVV10": -0.07}}, {"quantity": "adsorption energy", "definition": "The energy of the path's start less that of the reactants apart. It's negative where the gas binds, before it reacts. Only places near the reacting sites were searched.", "eV": {"r²SCAN+rVV10": -0.63, "HSE06-D3(BJ)": -0.48, "rev-vdW-DF2": -0.55, "RPBE": -0.11, "ωB97M-V on a cluster": -0.5}, "agreement": "The slab's 3 methods with dispersion agree on the sign, and span 0.15 eV, or 24% of r²SCAN+rVV10's value. RPBE, without dispersion, has the same sign as r²SCAN+rVV10.", "zero_point_term_to_add_eV": {"r²SCAN+rVV10": 0.11}}, {"quantity": "reaction energy", "definition": "The energy of the path's end less that of the reactants apart. It's negative where the step releases energy. The product is the minimum in which this path ends, and may not be the lowest.", "eV": {"r²SCAN+rVV10": 0.3, "HSE06-D3(BJ)": 0.64, "rev-vdW-DF2": 0.44, "RPBE": 1.28, "ωB97M-V on a cluster": 0.46}, "agreement": "The slab's 3 methods with dispersion agree on the sign, and span 0.34 eV, or 113% of r²SCAN+rVV10's value. RPBE, without dispersion, has the same sign as r²SCAN+rVV10.", "zero_point_term_to_add_eV": {"r²SCAN+rVV10": 0.02}}, {"quantity": "reaction energy to the lowest product found", "definition": "The same equation's energy, to the lowest product found, which was built from another form of it by exchanging the places of unlike groups on one or two atoms, and relaxed by DFT. No path to that product was calculated. This case's series take this value. Its route or site: directly. In it Ge49 is bonded to O85, F73, Ge55 and Ge45; Ge57 is bonded to H86, F81, Ge51 and Ge40; O85 is bonded to H87 and Ge49; H86 is bonded to Ge57.", "eV": {"r²SCAN+rVV10": 0.18, "HSE06-D3(BJ)": 0.52, "rev-vdW-DF2": 0.35, "RPBE": 1.19}, "agreement": "The slab's 3 methods with dispersion agree on the sign, and span 0.34 eV, or 189% of r²SCAN+rVV10's value. RPBE, without dispersion, has the same sign as r²SCAN+rVV10."}], "rate_constants": {"about": "log₁₀ of rates in s⁻¹ over one saddle at one site, by harmonic transition-state theory. Each takes its method's energies, and r²SCAN+rVV10's quantum vibrations of the atoms that the zero-point terms cover, with those under 50 cm⁻¹ raised to that. The spread is that of the methods with dispersion. It isn't the whole error, since tunnelling, other paths, anharmonic motion and the other atoms' entropy are left out. None is given where a barrier is too low for the theory, or from a molecule that the method binds by under 3kT. They haven't been checked against measurements, and aren't rates of growth or etching.", "tables": [{"of": "From the gas over saddle 2. It's for a free site and an ideal gas at 1 Torr, and holds while adsorbed molecules mostly desorb again. None is given where they would mostly fill the site.", "rates": [{"celsius": 25, "log10_per_second": {"r²SCAN+rVV10": -14.4, "HSE06-D3(BJ)": -21.0, "rev-vdW-DF2": -15.3, "RPBE": -28.9, "ωB97M-V on a cluster": -20.8}, "spread_in_decades": 6.6}, {"celsius": 250, "log10_per_second": {"r²SCAN+rVV10": -7.6, "HSE06-D3(BJ)": -11.3, "rev-vdW-DF2": -8.1, "RPBE": -15.8, "ωB97M-V on a cluster": -11.2}, "spread_in_decades": 3.7}, {"celsius": 600, "log10_per_second": {"r²SCAN+rVV10": -3.8, "HSE06-D3(BJ)": -6.0, "rev-vdW-DF2": -4.1, "RPBE": -8.7, "ωB97M-V on a cluster": -6.0}, "spread_in_decades": 2.2}]}, {"of": "From the path's start over saddle 2. The molecule can desorb instead, so this doesn't rank gases by how readily they react.", "rates": [{"celsius": 25, "log10_per_second": {"r²SCAN+rVV10": -13.1, "HSE06-D3(BJ)": -17.2, "rev-vdW-DF2": -12.6, "RPBE": null, "ωB97M-V on a cluster": -17.4}, "spread_in_decades": 4.8}, {"celsius": 250, "log10_per_second": {"r²SCAN+rVV10": -2.3, "HSE06-D3(BJ)": -4.7, "rev-vdW-DF2": -2.0, "RPBE": null, "ωB97M-V on a cluster": -4.7}, "spread_in_decades": 2.7}, {"celsius": 600, "log10_per_second": {"r²SCAN+rVV10": 3.5, "HSE06-D3(BJ)": 2.1, "rev-vdW-DF2": 3.6, "RPBE": null, "ωB97M-V on a cluster": 2.0}, "spread_in_decades": 1.6}]}, {"of": "Backwards from the path's end over saddle 2.", "rates": [{"celsius": 25, "log10_per_second": {"r²SCAN+rVV10": 1.7, "HSE06-D3(BJ)": 0.9, "rev-vdW-DF2": 3.2, "RPBE": 3.7, "ωB97M-V on a cluster": -2.1}, "spread_in_decades": 5.3}, {"celsius": 250, "log10_per_second": {"r²SCAN+rVV10": 6.6, "HSE06-D3(BJ)": 6.1, "rev-vdW-DF2": 7.4, "RPBE": 7.7, "ωB97M-V on a cluster": 4.4}, "spread_in_decades": 3.0}, {"celsius": 600, "log10_per_second": {"r²SCAN+rVV10": 9.2, "HSE06-D3(BJ)": 8.9, "rev-vdW-DF2": 9.7, "RPBE": 9.9, "ωB97M-V on a cluster": 7.9}, "spread_in_decades": 1.8}]}]}, "states": {"about": "All of these are r²SCAN+rVV10's, unless a key names another method. An atom's number is its place in the cell, and a bonded neighbour is any atom within about 1.3 times the sum of the covalent radii, which at a saddle can be a mere contact. Energies count from the surface before the step, with any arriving gas far away. An imaginary wavenumber is from DFT's curvature along a direction that the optimiser's model gave, so its size is roughly a lower limit. Stiff vibrations are the harmonic ones above 1300 cm⁻¹, of the atoms around the reacting bonds alone. A slab's gap and edges are those of the whole thin slab at its k-points, surface states and underside included, so they aren't the material's own. Those points omit Γ, so they can overstate even the slab's gap, and serve only to compare states. Where a molecule has no bound empty level, its LUMO is a state of its box. The dipole is the whole cell's, and is positive where its positive end is on top. Bader's charges are left out where their basins were doubtful, and on a slab with covalent bonds between like atoms, where their signs can mislead. Hirshfeld's are on another scale, and are usually several times smaller. ", "in_order": [{"state": "the surface before the step", "is": "a minimum", "lengths_Å": {"Ge49–Ge57": 2.43}, "bonded_neighbours_Å": {"Ge49": "F73 1.74, Ge55 2.43, Ge57 2.43, Ge45 2.45", "Ge57": "F81 1.74, Ge51 2.43, Ge49 2.43, Ge40 2.46"}, "hirshfeld_charges_e": {"Ge49": 0.21, "Ge57": 0.21}, "gap_eV": {"r²SCAN+rVV10": 2.07, "HSE06-D3(BJ)": 2.43}, "band_edges_from_the_vacuum_eV": {"r²SCAN+rVV10": {"highest_filled": -7.59, "lowest_empty": -5.52}, "HSE06-D3(BJ)": {"highest_filled": -7.84, "lowest_empty": -5.41}}, "dipole_e_Å": -1.97}, {"state": "the arriving gas", "is": "a molecule of H₂O", "lengths_Å": {"O85–H86": 0.96}, "stiff_vibrations_per_cm": [1629, 3778, 3882], "bonded_neighbours_Å": {"O85": "H86 0.96, H87 0.96", "H86": "O85 0.96"}, "hirshfeld_charges_e": {"O85": -0.31, "H86": 0.15}, "homo_lumo_gap_eV": {"r²SCAN+rVV10": 7.19, "HSE06-D3(BJ)": 7.95}}, {"state": "the path's start", "is": "a minimum", "energy_eV": -0.63, "lengths_Å": {"Ge49–O85": 3.17, "Ge57–H86": 2.91, "O85–H86": 0.97, "Ge49–Ge57": 2.42}, "stiff_vibrations_per_cm": [1630, 3625, 3692], "bonded_neighbours_Å": {"Ge49": "F73 1.77, Ge55 2.42, Ge57 2.42, Ge45 2.44", "Ge57": "F81 1.73, Ge51 2.42, Ge49 2.42, Ge40 2.57", "O85": "H86 0.97, H87 0.97", "H86": "O85 0.97"}, "hirshfeld_charges_e": {"Ge49": 0.19, "Ge57": 0.24, "O85": -0.23, "H86": 0.14}, "gap_eV": {"r²SCAN+rVV10": 2.05, "HSE06-D3(BJ)": 2.42}, "dipole_e_Å": -1.72}, {"state": "saddle 1", "is": "a saddle", "energy_eV": -0.41, "lengths_Å": {"Ge49–O85": 2.39, "Ge57–H86": 3.06, "O85–H86": 0.98, "Ge49–Ge57": 2.46}, "angles_deg": {"H86–O85–Ge49": 118, "Ge57–Ge49–O85": 76, "O85–H86–Ge57": 76, "Ge49–Ge57–H86": 64}, "stiff_vibrations_per_cm": [1624, 3551, 3754], "bonded_neighbours_Å": {"Ge49": "F73 1.79, Ge55 2.45, Ge57 2.46, Ge45 2.48", "Ge57": "F81 1.74, Ge51 2.43, Ge40 2.45, Ge49 2.46", "O85": "H87 0.97, H86 0.98", "H86": "O85 0.98"}, "hirshfeld_charges_e": {"Ge49": 0.23, "Ge57": 0.2, "O85": -0.22, "H86": 0.13}, "gap_eV": {"r²SCAN+rVV10": 1.97, "HSE06-D3(BJ)": 2.34}, "dipole_e_Å": -1.69}, {"state": "intermediate 1", "is": "a minimum", "energy_eV": -0.43, "lengths_Å": {"Ge49–O85": 2.13, "Ge57–H86": 2.99, "O85–H86": 0.99, "Ge49–Ge57": 2.49}}, {"state": "saddle 2", "is": "a saddle", "energy_eV": 1.03, "lengths_Å": {"Ge49–O85": 1.83, "Ge57–H86": 1.7, "O85–H86": 1.35, "Ge49–Ge57": 3.35}, "angles_deg": {"H86–O85–Ge49": 94, "Ge57–Ge49–O85": 62, "O85–H86–Ge57": 153, "Ge49–Ge57–H86": 41}, "imaginary_wavenumber_per_cm": 979, "stiff_vibrations_per_cm": [3509], "bonded_neighbours_Å": {"Ge49": "F73 1.76, O85 1.83, Ge55 2.44, Ge45 2.47", "Ge57": "H86 1.70, F81 1.77, Ge40 2.44, Ge51 2.46", "O85": "H87 0.98, Ge49 1.83", "H86": "Ge57 1.70"}, "hirshfeld_charges_e": {"Ge49": 0.32, "Ge57": 0.18, "O85": -0.19, "H86": 0.03}, "gap_eV": {"r²SCAN+rVV10": 1.87, "HSE06-D3(BJ)": 2.26}, "dipole_e_Å": -1.75}, {"state": "the path's end", "is": "a minimum", "energy_eV": 0.3, "lengths_Å": {"Ge49–O85": 1.77, "Ge57–H86": 1.52, "O85–H86": 2.51, "Ge49–Ge57": 3.49}, "stiff_vibrations_per_cm": [2160, 3512], "bonded_neighbours_Å": {"Ge49": "F73 1.76, O85 1.77, Ge45 2.43, Ge55 2.45", "Ge57": "H86 1.52, F81 1.79, Ge51 2.43, Ge40 2.48", "O85": "H87 0.98, Ge49 1.77", "H86": "Ge57 1.52"}, "hirshfeld_charges_e": {"Ge49": 0.32, "Ge57": 0.26, "O85": -0.27, "H86": -0.01}, "gap_eV": {"r²SCAN+rVV10": 1.98, "HSE06-D3(BJ)": 2.36}, "dipole_e_Å": -1.78}]}, "structures": {"about": "Positions in Å of the reacting groups and the atoms that hold them, with the vacuum along +z. The minima and saddles are r²SCAN+rVV10's. The slab is periodic in its plane, so two bonded atoms may be printed a cell apart.", "the path's start": "Ge40 8.01 4.12 13.38; Ge45 6.00 -0.01 13.21; Ge49 5.94 1.41 15.19; Ge51 10.06 1.42 15.18; Ge55 4.00 2.85 15.19; Ge57 8.00 2.66 15.48; F73 5.75 0.33 16.57; F81 8.00 4.01 16.57; O85 8.02 1.45 17.59; H86 8.78 0.84 17.63; H87 7.24 0.87 17.64", "saddle 1": "Ge40 7.97 4.25 13.22; Ge45 6.02 0.05 13.26; Ge49 6.03 1.36 15.37; Ge51 10.01 1.45 15.17; Ge55 4.07 2.82 15.25; Ge57 8.00 2.82 15.21; F73 5.21 0.02 16.23; F81 8.14 3.90 16.57; O85 7.28 0.88 17.36; H86 8.19 0.56 17.26; H87 6.77 0.12 17.67", "saddle 2": "Ge40 7.98 4.24 13.23; Ge45 6.05 -0.08 13.22; Ge49 5.53 1.03 15.36; Ge51 9.85 1.52 15.11; Ge55 3.97 2.91 15.26; Ge57 8.09 3.19 15.44; F73 4.37 -0.17 15.91; F81 9.06 4.49 16.13; O85 6.62 1.01 16.82; H86 7.23 2.17 16.50; H87 7.23 0.24 16.87", "the path's end": "Ge40 7.98 4.23 13.27; Ge45 5.99 -0.07 13.13; Ge49 5.70 1.04 15.27; Ge51 9.98 1.41 15.26; Ge55 4.08 2.88 15.24; Ge57 8.40 3.23 15.51; F73 4.68 -0.19 16.00; F81 9.69 4.43 15.83; O85 7.11 1.07 16.33; H86 7.41 3.54 16.62; H87 7.42 0.17 16.54"}, "run_times": ["search for the step's paths with the learned potential PET-MAD and D3(BJ) (87 atoms): 3,707 s on 16 vCPUs (AMD EPYC).", "starts for a second search with the learned potential PET-MAD and D3(BJ) (87 atoms): 152 s on 8 vCPUs (Intel Xeon).", "searches for saddles and their ends with a learned potential, and not DFT (87 atoms): 80 s on one shared H100.", "search for the lowest product with the learned potential PET-MAD and D3(BJ) (87 atoms): 300 s on 16 vCPUs (AMD EPYC).", "first guesses at the step's saddles with the learned potential PET-MAD and D3(BJ) (87 atoms): 295 s on 16 vCPUs (AMD EPYC).", "relaxations with a learned potential, and not DFT (87 atoms): 54 s on one shared H100.", "checks of the proposed structures with the learned potential PET-MAD and D3(BJ) (87 atoms): 20 s on 8 vCPUs (AMD EPYC).", "single points of a molecule or a capped cluster in HSE06-D3(BJ), ωB97M-V, r²SCAN+rVV10, in a triple-zeta basis, in PySCF, 5 runs (20 to 23 atoms): 175 to 277 s each on 16 vCPUs (AMD EPYC).", "single points of a molecule or a capped cluster in HSE06-D3(BJ), ωB97M-V, r²SCAN+rVV10, in a triple-zeta basis, in PySCF (3 atoms): 12 s on 8 vCPUs (AMD EPYC)."]}